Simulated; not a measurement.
{"formula": "BaPdH2Cl8", "space_group": "P-1", "property": "relaxed structure and formation energy", "method": {"name": "r²SCAN+rVV10", "program": "dft"}, "notes": ["The hull is built from a list of measured and predicted phases of these elements, in the same method. Most of those were relaxed by a learned potential and then loosely by DFT, which in a few left the potential's cell as it was.", "In our tests the cohesive energies of 22 transition metals missed by 0.4 eV per atom on average, and a compound carries its elements' errors in proportion.", "A label such as Cl1 counts that element's sites, in the structure's order.", "Our list of phases has no other structure of this formula, so none was compared.", "In our tests on compounds of Rh, Ir, Pd, Pt or Au with oxygen or a halogen, the gap in r²SCAN+rVV10 was typically 30 to 50% narrower than HSE06's, which may itself be too wide."], "caution": "Some of these results are doubtful; see the notes after them.", "values": {"formation_energy_eV_per_atom": -1.215, "energy_above_hull_meV_per_atom": 23, "cohesive_energy_eV_per_atom": 3.03, "band_gap_eV": 1.48, "gap_is_direct": false, "least_direct_gap_eV": 1.54, "density_g_per_cm3": 3.35, "volume_Å3_per_atom": 21.85, "magnetic_order": "none", "dimensions_of_bonding": 3, "is_polar": false, "nearest_neighbours_Å": {"H–Cl": 1.33, "Pd–Cl": 2.32, "Ba–Cl": 3.18}, "neighbours": {"Ba": "12 Cl at 3.18 to 3.65 Å [BaCl₁₂ cuboctahedron]", "Pd": "6 Cl (2 at 2.32 and 4 at 2.33 Å) [PdCl₆ octahedron, angles 86 to 94°]", "H": "1 Cl at 1.33 Å, facing 1 Cl at 2.05 Å (Cl–H···Cl 175°)", "Cl1": "1 Pd at 2.33 Å and 1 Ba at 3.18 Å", "Cl2": "1 H at 1.33 Å and 2 Ba at 3.42 and 3.65 Å (Ba–Cl–Ba 128°)", "Cl3": "1 H at 2.05 Å (bonded to another atom), 1 Pd at 2.33 Å and 1 Ba at 3.30 Å", "Cl4": "1 Pd at 2.32 Å and 2 Ba at 3.28 and 3.52 Å"}, "lowest_mixture_of_other_formulas": [{"formula": "BaPdCl6", "space_group": "C2/c", "share_of_atoms": 0.667, "formation_energy_eV_per_atom": -1.541, "structure_is_by_analogy": true}, {"formula": "HCl", "space_group": "Cmc2_1", "share_of_atoms": 0.333, "formation_energy_eV_per_atom": -0.632, "structure_is_from": "the Materials Project"}], "energy_above_that_mixture_meV_per_atom": 23}, "structure": {"cell": {"a": 5.968, "b": 7.169, "c": 6.339, "alpha": 85.65, "beta": 82.39, "gamma": 77.54}, "sites": [["Ba", "1a", 0, 0, 0], ["Pd", "1e", 0.5, 0.5, 0], ["H", "2i", 0.6259, 0.7974, 0.6057], ["Cl", "2i", 0.1379, 0.575, 0.1975], ["Cl", "2i", 0.2009, 1.111, 0.445], ["Cl", "2i", 0.3506, 0.6717, 0.7051], ["Cl", "2i", 0.4372, 0.2158, -0.1094]], "relaxed_in": "r²SCAN+rVV10", "before_relaxation": {"source": "a calculated one from the Alexandria database", "space_group": "P-1", "cell": {"a": 6.234, "b": 7.494, "c": 8.351, "alpha": 82.46, "beta": 70.31, "gamma": 78.18}, "sites": [["Ba", "1a", 0, 0, 0], ["Pd", "1e", 0.5, 0.5, 0], ["H", "2i", 0.3057, 0.7287, 0.6641], ["Cl", "2i", 0.1019, 0.5944, 0.1378], ["Cl", "2i", 0.2016, 0.8937, 0.6155], ["Cl", "2i", 0.445, 0.4863, 0.7363], ["Cl", "2i", 0.4552, 0.1912, 0.066]]}}, "notes_on_the_results": {"notes": ["DFT reaches this structure both by itself and after a learned potential has taken the relaxation's first steps. No distortion of lower symmetry was looked for, except any that an order of spins or orbitals brings, so the crystal may be unstable against one.", "The crystal's relaxation moved far from the starting structure.", "Through its 12 Cl, Ba shares faces with 2 Pd, edges with 4 Ba, and corners with 2 Pd. Through its 6 Cl, Pd shares faces with 2 Ba, and corners with 2 Ba.", "The crystal's strongest bonds, judged by their lengths, formed layers before its relaxation, and now form a three-dimensional network. A bond that joins them, Ba–Cl, has shortened from 5.61 to 3.65 Å.", "The formation energy is relative to bcc Ba, fcc Pd (ferromagnetic in r²SCAN+rVV10, unlike the real metal; the moments lower that metal by about 10 meV per Pd atom), H₂ molecules and Cl₂ molecules.", "No moments survive from a start with parallel spins.", "The band gap is indirect, from the zone-boundary point k = (0.5, 0, 0) to the zone-boundary point k = (0, 0, 0.5). The least direct gap lies at the zone-boundary point k = (0.5, 0, 0). Here k is in the reciprocal axes of the conventional cell."], "on_the_method": {"known_error": "On compounds with a large volume per atom in our tests, it missed measured formation enthalpies by 0.06 eV per atom and volumes by 1.7% on average. Its competing phases and elements may have used any of our builds. Put on one zero, their energies agreed within 0.13 meV per atom in nine of ten, but about one magnetic run in fifty ended in another state."}}, "run_times": {"relaxation_and_ground_state": ["The learned potential PET-MAD, first guess at the structure, which DFT may not use (12 atoms): 15 s on 4 vCPUs (AMD EPYC).", "r²SCAN+rVV10 single point, 2 runs (12 atoms, spin-polarised): 5 s (36 k-points) and 10 s (32 k-points) on 16 vCPUs.", "r²SCAN+rVV10 relaxation, 5 runs (12 atoms): from 4 s (40 k-points, 2 steps) to 18 s (36 k-points, 11 steps) on 16 vCPUs, summing to 53 s.", "r²SCAN+rVV10 single point with band energies, 2 runs (12 atoms, 40 k-points): 6 s (bands at 74 k-points) and 15 s (bands at 150 k-points) on 16 vCPUs.", "Together these used 25 vCPU-minutes."]}}